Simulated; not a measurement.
{"formula": "ZrFeCoSn", "space_group": "F-43m", "property": "plasma frequency and Fermi velocity", "method": {"name": "r²SCAN", "program": "The DFT code and BoltzTraP2 26.3.1", "known_error": "In our tests on 28 metals, its plasma frequencies missed the measured ones by 13% in the median and were mostly too high, most of all in the magnets Fe and FeSn, at 1.7 and 2.6 times the measured."}, "notes": ["BoltzTraP2 interpolated the bands from 168 irreducible k-points. The sums over the Fermi surface are at 300 K, without spin–orbit coupling, averaged over magnetic domains. The plasma frequency is Drude's, unscreened. All electrons are taken to have one mean free path λ, which isn't calculated. Correlations that make electrons heavier are left out.", "These are the figures of the magnetic order that is given, and can change much with that order.", "The remaining notes are on the crystal's structure and ground state.", "r²SCAN puts the magnetic metals Cr, Fe and Co too low in energy beside many of their compounds, so one that has been made can seem unstable, most of all where that element is among its competing phases.", "r²SCAN can give a metal moments that are too large, or that the real one lacks, and can choose the wrong order."], "caution": "The crystal's structure or ground state is in some doubt; see the notes after the results.", "structure": {"cell": {"a": 6.298}, "sites": [["Zr", "4a", 0, 0, 0], ["Fe", "4c", 0.25, 0.25, 0.25], ["Co", "4d", 0.75, 0.75, 0.75], ["Sn", "4b", 0.5, 0.5, 0.5]], "relaxed_in": "r²SCAN", "starting_structure": "a calculated one from the Open Quantum Materials Database"}, "values": {"plasma_frequency_eV": 3.4, "rms_fermi_velocity_1e5_m_per_s": 4.47, "resistivity_times_mean_free_path_1e-16_ohm_m2": 20.4}, "ground_state": {"method": "r²SCAN", "program": "dft", "energy_above_hull_meV_per_atom": 169, "magnetic_order": "antiferromagnetic"}, "notes_on_the_results": {"notes": ["On their own k-mesh, these sums have 0.34 states per eV and atom at the Fermi level.", "The remaining notes are on the crystal's structure and ground state.", "In its magnetic order, a distortion strains the crystal by up to 2.0%, which is averaged out in the structure that is given."]}, "run_times": {"this_property": ["r²SCAN single point with band energies, 3 runs (8 atoms, 720 k-points, spin-polarised): from 16 s (bands at 72 k-points) to 33 s (bands at 320 k-points) on 16 vCPUs (AMD EPYC), summing to 68 s.", "BoltzTraP2, band interpolation and Boltzmann transport, 2 runs (8 atoms, 8 bands): 6 s (72 irreducible k-points) and 6 s (168 irreducible k-points) on 4 vCPUs (AMD EPYC).", "Together these used 19 vCPU-minutes."]}}